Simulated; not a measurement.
{"formula": "CsCuS4", "space_group": "P2_12_12_1", "property": "band gap", "method": {"name": "HSE06, without phonons or spin–orbit coupling, but for the values that name the coupling", "program": "dft", "known_error": "In our tests on 80 compounds of Cu or Ag, HSE06 missed the measured gap by 0.35 eV on average, and was usually too narrow."}, "notes": ["HSE06's band edges were sought on its k-mesh, at points where the ground state's bands lie at or near their edges, and where its own levels pointed to a narrower gap. So a place that symmetry doesn't fix is usually taken from those bands, and is only rough.", "Coordinates of k are in the reciprocal axes of the conventional cell."], "values": {"band_gap_eV": 2.85, "gap_type": "indirect, but nearly direct", "valence_top_at": "near k = (0.36, 0.02, 0)", "conduction_bottom_at": "zone-boundary point k = (0.5, 0.5, 0)", "least_direct_gap_eV": 2.87, "least_direct_gap_at": "zone-boundary point k = (0.5, 0.5, 0)", "band_gap_with_spin_orbit_eV": 2.84}, "structure": {"cell": {"a": 5.208, "b": 8.713, "c": 13.472}, "sites": [["Cs", "4a", 0.1633, 0.0713, 0.3353], ["Cu", "4a", 0.0338, 0.1423, 0.0623], ["S", "4a", 0.0682, 0.568, 0.9239], ["S", "4a", 0.1212, 0.706, 0.5926], ["S", "4a", 0.1506, 0.3597, 0.8486], ["S", "4a", 0.1818, 0.9007, 0.0963]], "relaxed_in": "r²SCAN+rVV10", "starting_structure": "a measured one from the Crystallography Open Database"}, "ground_state": {"method": "r²SCAN+rVV10", "program": "dft", "energy_above_hull_meV_per_atom": 5, "band_gap_eV": 1.97, "magnetic_order": "none"}, "notes_on_the_results": {"notes": ["The gap with spin–orbit coupling is HSE06's, less the 0.01 eV that the coupling takes from the gap in r²SCAN on this structure."]}, "run_times": {"this_property": ["HSE06 single point with band energies (24 atoms, 20 k-points, bands at 8 k-points): 72 s on 32 vCPUs (AMD EPYC).", "r²SCAN single point (24 atoms, 16 k-points): 16 s on 4 vCPUs (AMD EPYC).", "r²SCAN single point (24 atoms, 60 k-points): 18 s on 16 vCPUs (AMD EPYC).", "r²SCAN single point with band energies, 3 runs (24 atoms, 16 k-points): from 12 s (bands at 19 k-points) to 35 s (bands at 48 k-points) on 16 vCPUs (AMD EPYC), summing to 64 s.", "r²SCAN+SOC single point with band energies (24 atoms, 16 k-points, with a search for the band edges over many further k-points): 2.9 min on 16 vCPUs (AMD EPYC).", "Together these used 1.8 vCPU-hours.", "Of these, the runs added for a study of the band edges with spin–orbit coupling (methods run: r²SCAN, r²SCAN+SOC) used 70 vCPU-minutes.", "A calculation may also rest on runs that weren't added for it."]}}